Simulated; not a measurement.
{"material": "amorphous Hf₅₃La₂₆Al₁₄Lu₇ oxide", "family": "amorphous high-κ oxides", "design": {"base": "Hf", "second": "Lu", "second_percent": 7, "third": "Al", "third_percent": 14, "fourth": "La", "fourth_percent": 26, "nitrogen": 0}, "nominal_atomic_percent": {"Al": 5.06, "Hf": 19.17, "La": 9.4, "Lu": 2.53, "O": 63.83}, "method": "One cell of this glass, which learned potentials quenched from the melt and DFT then relaxed. One cell's values scatter about the glass's. Springs kept the hot anions from pairing. So fast a quench leaves more disorder than a real glass has, and the composition may really crystallise or unmix. VASP then calculated the cells in r²SCAN+rVV10 at one k-point, without spin. A cell counts as relaxed if no force is over 0.15 eV/Å. A learned potential proposes how the ions follow a strain or a field, and directions in which it slides are pinned. That can leave one cell's modulus a fifth too high. The moduli are Voigt's averages, an upper bound. Neighbours are counted within 1.32 times the cation's usual distance to its three nearest anions, and their means are over the cations. The mean bond length averages each kind of bond's median. The formation energy is from the elements' crystals and molecules, whose runs had their own cutoff and k-meshes, with no correction. The electrons' responses are plain r²SCAN's. The spectrum is of independent electrons on a finer mesh, with the empty bands raised by HSE06's shift. Tauc's line is fitted where α is 30,000 to 200,000 per cm, and no gap is given where it ends well below the cells' lowest transitions. The index is at 633 nm, from ε∞ in a finite field, with that spectrum's dispersion.", "check_against_measurements": {"summary": "Against measurements on dense films and bulk glasses of oxides and oxynitrides, this method's mean error, and its root-mean-square error in a change, were: density 1% low and 5% (45 cases); Young's modulus 18% low and 21% (29 cases); index 1% high and 3% (34 cases); dielectric constant κ 3% low and 37% (76 cases); Tauc gap 13% low and 23% (31 cases, and 1 with no value). Over amorphous materials of all sorts, they were 1% high and 2% for 50 bond lengths, and 1% high and 13% for 53 coordination numbers. No formation energy or thermal conductivity was compared.", "properties": {"density": {"bar": "met", "least_change_taken_as_resolved": "12%"}, "Young's modulus": {"bar": "missed, with an error in a change of 21% (23% among films), against a bar of 11% and 64% for predicting no change", "least_change_taken_as_resolved": "26%"}, "refractive index": {"bar": "missed, with an error in a change of 4.1% among films, against a bar of 3.5% and 19% for predicting no change", "least_change_taken_as_resolved": "7%"}, "dielectric constant κ": {"bar": "missed, with an error in a change of 37% (45% among films), against a bar of 15% and 90% for predicting no change", "least_change_taken_as_resolved": "57%"}, "Tauc gap": {"bar": "missed, with an error in a change of 23%, against a bar of 9% and 39% for predicting no change", "least_change_taken_as_resolved": "26%"}, "mean bond length": {"bar": "missed, with an error in a change of 2.7% among films, against a bar of 2% and 22% for predicting no change", "least_change_taken_as_resolved": "4%"}, "mean coordination number": {"bar": "missed, with an error in a change of 13% (15% among films), against a bar of 10% and 69% for predicting no change", "least_change_taken_as_resolved": "17%"}}}, "atoms_in_the_cell": {"Al": 5, "Hf": 19, "La": 10, "Lu": 3, "O": 65}, "density_g_per_cm3": 7.77, "youngs_modulus_gpa": 115.488, "mean_coordination": 6.297, "mean_bond_length_angstrom": 2.219, "formation_energy_ev_per_atom": -3.707, "static_dielectric_constant": 19.006, "refractive_index": 2.016, "tauc_gap_ev": 5.669, "bulk_modulus_gpa": 95.304, "shear_modulus_gpa": 44.485, "electronic_dielectric_constant": 3.954, "hse06_gap_between_levels_at_gamma_ev": 5.627, "failures": [], "structure_from_the_learned_potential": {"cubic_cell_side_angstrom": 11.218, "positions_angstrom": {"Al": [[4.551, 5.702, 3.878], [9.82, 2.923, 7.292], [1.183, 5.822, 10.44], [4.376, 2.574, 2.929], [8.202, 2.72, 10.589]], "Hf": [[2.013, 0.348, 3.981], [4.707, 10.674, 5.008], [3.791, 7.343, 6.235], [9.974, 5.452, 4.689], [7.082, 3.685, 4.264], [6.081, 11.082, 10.175], [3.363, 8.223, 10.233], [6.951, 4.928, 7.208], [0.499, 3.158, 9.684], [0.966, 6.646, 7.457], [8.981, 8.846, 7.54], [9.506, 4.231, 1.456], [6.344, 7.981, 8.936], [7.665, 0.403, 5.845], [8.326, 8.663, 0.702], [5.053, 2.086, 7.694], [11.122, 7.019, 1.521], [2.921, 8.086, 2.678], [10.998, 9.195, 10.14]], "La": [[7.269, 0.518, 2.232], [7.082, 7.607, 4.635], [6.067, 5.9, 0.883], [1.809, 3.941, 1.706], [1.463, 10.54, 7.299], [9.272, 5.927, 9.631], [3.916, 5.05, 8.968], [3.036, 0.424, 0.355], [1.773, 3.651, 5.965], [10.279, 9.447, 3.772]], "Lu": [[10.793, 0.932, 1.114], [10.23, 2.142, 3.979], [9.062, 0.385, 9.124]], "O": [[0.891, 8.094, 2.908], [1.153, 1.842, 11.006], [6.305, 5.338, 3.311], [3.299, 9.757, 3.698], [2.758, 5.643, 6.987], [3.043, 0.126, 5.969], [7.885, 8.892, 2.598], [10.367, 8.955, 1.018], [7.785, 10.504, 0.124], [5.814, 3.713, 8.515], [6.796, 7.765, 10.99], [10.462, 11.037, 10.606], [3.342, 2.935, 7.493], [1.72, 6.248, 0.997], [8.944, 1.358, 7.161], [0.292, 5.138, 8.794], [4.582, 0.953, 9.283], [6.116, 2.637, 2.824], [5.307, 6.005, 5.653], [9.711, 0.308, 2.877], [8.715, 4.251, 7.84], [10.958, 2.861, 2.094], [9.055, 8.381, 9.737], [7.996, 5.294, 5.433], [8.758, 2.2, 0.976], [7.984, 4.367, 11.15], [8.107, 1.775, 4.501], [10.479, 10.101, 8.236], [2.16, 4.275, 10.378], [6.581, 10.762, 4.267], [1.377, 0.142, 2.095], [10.309, 3.489, 5.656], [4.008, 1.079, 3.774], [7.424, 7.606, 7.157], [7.43, 10.04, 8.518], [2.005, 8.307, 6.807], [3.079, 8.956, 0.833], [4.335, 6.523, 10.772], [6.297, 3.26, 6.08], [0.343, 2.496, 7.78], [9.089, 6.449, 1.113], [9.422, 7.349, 4.507], [3.733, 4.108, 3.631], [4.582, 6.893, 2.429], [0.422, 5.718, 5.76], [5.072, 8.808, 5.637], [10.334, 7.392, 7.645], [7.274, 1.503, 9.764], [6.797, 6.004, 9.002], [5.349, 0.244, 0.728], [4.96, 9.397, 9.779], [2.128, 6.852, 9.3], [1.734, 9.566, 9.669], [4.571, 7.426, 8.182], [10.945, 4.581, 0.011], [1.257, 2.186, 4.224], [3.127, 6.801, 4.384], [8.739, 9.893, 5.809], [8.914, 3.983, 3.389], [11.206, 7.169, 10.638], [10.906, 5.413, 2.807], [5.784, 0.513, 6.547], [0.534, 10.743, 5.084], [9.726, 2.53, 9.651], [3.513, 2.477, 1.412]]}}, "structure_relaxed_by_dft": {"cubic_cell_side_angstrom": 11.146, "positions_angstrom": {"Al": [[4.569, 5.72, 3.841], [9.736, 2.85, 7.363], [1.185, 5.734, 10.409], [4.391, 2.577, 2.906], [8.075, 2.718, 10.396]], "Hf": [[2.03, 0.451, 3.963], [4.659, 10.646, 5.064], [3.723, 7.322, 6.186], [9.9, 5.366, 4.64], [7.049, 3.647, 4.278], [6.018, 10.979, 10.111], [3.33, 8.161, 10.143], [6.909, 5.042, 7.163], [0.517, 3.087, 9.641], [0.956, 6.593, 7.389], [8.892, 8.693, 7.449], [9.428, 4.053, 1.458], [6.278, 7.956, 8.865], [7.61, 0.338, 5.843], [8.319, 8.658, 0.646], [5.157, 2.123, 7.785], [11.035, 6.963, 1.534], [2.925, 8.094, 2.684], [10.962, 9.076, 10.013]], "La": [[7.213, 0.484, 2.245], [7.012, 7.638, 4.503], [6.124, 5.962, 0.871], [1.751, 3.829, 1.786], [1.356, 10.722, 7.367], [9.228, 5.838, 9.584], [3.879, 5.014, 8.934], [3.017, 0.378, 0.346], [1.77, 3.595, 6.006], [10.25, 9.408, 3.761]], "Lu": [[10.688, 0.792, 1.089], [10.265, 1.931, 4.087], [8.96, 0.284, 9.119]], "O": [[0.887, 8.05, 2.895], [1.132, 1.812, 11.002], [6.307, 5.295, 3.253], [3.241, 9.754, 3.72], [2.739, 5.597, 6.927], [2.919, 0.174, 5.937], [7.873, 8.955, 2.535], [10.371, 8.971, 0.951], [7.877, 10.56, 11.116], [5.831, 3.813, 8.551], [6.667, 7.948, 10.929], [10.578, 10.983, 10.373], [3.414, 2.91, 7.521], [1.693, 6.163, 1.022], [8.88, 1.275, 7.137], [0.325, 5.014, 8.708], [4.499, 0.957, 9.329], [6.126, 2.611, 2.787], [5.276, 6.005, 5.583], [9.547, 0.239, 2.838], [8.639, 4.266, 7.765], [10.829, 2.709, 2.116], [8.998, 8.325, 9.652], [7.957, 5.264, 5.373], [8.719, 2.101, 0.801], [7.898, 4.315, 11.111], [8.045, 1.725, 4.525], [10.381, 9.955, 8.093], [2.158, 4.2, 10.342], [6.504, 10.634, 4.279], [1.321, 0.084, 2.139], [10.273, 3.389, 5.708], [4.039, 1.119, 3.82], [7.356, 7.398, 7.074], [7.346, 9.891, 8.384], [1.936, 8.283, 6.76], [3.03, 8.921, 0.814], [4.306, 6.498, 10.757], [6.25, 3.293, 6.112], [0.412, 2.278, 7.772], [8.956, 6.543, 1.047], [9.383, 7.273, 4.362], [3.766, 4.141, 3.521], [4.734, 7.077, 2.543], [0.427, 5.65, 5.691], [5.021, 8.786, 5.684], [10.229, 7.242, 7.616], [7.112, 1.526, 9.526], [6.827, 6.037, 9.074], [5.338, 0.116, 0.758], [4.858, 9.375, 9.622], [2.087, 6.789, 9.249], [1.754, 9.528, 9.541], [4.515, 7.329, 8.132], [10.847, 4.497, 0.018], [1.416, 2.368, 4.055], [3.087, 6.763, 4.327], [8.657, 9.728, 5.722], [8.863, 3.888, 3.389], [11.134, 7.08, 10.578], [10.791, 5.319, 2.736], [5.739, 0.534, 6.572], [0.312, 0.003, 5.003], [9.608, 2.557, 9.426], [3.486, 2.377, 1.432]]}}, "run_times": ["melt and quench on the learned potential PET-MAD-S 1.6 (with VASP's single points, to correct its pressure), 6 runs (97 to 102 atoms): 5,706 to 13,636 s each on 4 vCPUs (AMD EPYC).", "r²SCAN+rVV10 relaxation in VASP, 6 runs (97 to 102 atoms): 1,347 to 7,516 s each on 16 vCPUs (AMD EPYC, Intel Xeon).", "r²SCAN response to a field in VASP, 4 runs (97 to 102 atoms): 2,618 to 8,633 s each on 16 vCPUs (AMD EPYC).", "r²SCAN+rVV10 force constants in VASP, 4 runs (97 to 102 atoms): 905 to 1,651 s each on 16 vCPUs (AMD EPYC, Intel Xeon).", "r²SCAN+rVV10 elastic constants in VASP, 6 runs (97 to 102 atoms): 2,325 to 12,200 s each on 16 vCPUs (AMD EPYC, Intel Xeon).", "HSE06 levels in VASP, 4 runs (97 to 102 atoms): 345 to 532 s each on 16 vCPUs (AMD EPYC, Intel Xeon).", "r²SCAN optical spectrum in VASP, 4 runs (97 to 102 atoms): 825 to 1,436 s each on 16 vCPUs (AMD EPYC, Intel Xeon)."]}